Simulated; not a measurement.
{"property": "binding of a point defect to a dislocation", "host": "Si", "host_structure": "diamond-cubic", "dislocation": "Frank partial of vacancy type", "burgers_vector": "1/3⟨111⟩, 3.14 Å long", "line": "⟨110⟩", "fault_plane": "{111}", "form": "5/7 ring, with every atom fourfold (rings as seen along the line), which in r²SCAN lies 0.07 eV/Å above the lowest form found", "defect": "Fe in place of Si", "series": ["Substitutes for Si, and its vacancy, at the Frank partial of vacancy type in Si, by defect", "Fe in place of Si at the dislocations of Si, by dislocation", "Substitutional Fe at the Frank partial of vacancy type in diamond-cubic elements, by host"], "definition": "The defect's energy in the perfect crystal less that at its best place found at the core, each over the same cell without it, so that a positive value means attraction. The defect is defined by the atoms added and removed, and may take any shape. The main value has the Fermi level at the middle of each method's own gap, and on each side the charge that HSE06 makes stable there, among those found. The cores' own bands keep their filling.", "cell": "A periodic cell of 616 atoms, 15.4 Å long along the line, has two straight dislocations of opposite sign, joined by a ribbon of intrinsic stacking fault. Each lies 16 Å from the nearest other, and the cell was strained to cancel its mean stress, except along the line. One dislocation takes the defect.", "method": "Plane-wave PAW DFT in our DFT code, at 0 K, with no vibrations or spin–orbit coupling. Every run has a cutoff of 330 eV (the middle of its fade, and below the program's default for many elements) and Gaussian smearing of 0.01 eV. r²SCAN relaxed the structures, at its own lattice. The values in HSE06 and a dielectric-dependent r²SCAN hybrid (8.5% exact exchange, which is 1/ε∞ in r²SCAN) are single points on those. Each supercell's energy follows our DFT code's search for lower electronic states, magnetic ones included. The reference is a perfect supercell of 576 atoms with the same length along the line. Forces are under 0.02 eV/Å, at the k-point (¼, ¼, ¼). Charged cells have Kumagai and Oba's correction, with r²SCAN's static permittivity (a mean of 11.7), and the two cells are aligned by the potential at the atoms farthest from the cores. A charge counts only where our own test finds its carriers bound to the defect, and not spread through the cell or along a core. A carrier that only a hybrid's own relaxation would trap is missed.", "search": "At the core the learned potential PET-OMat made 65 relaxations, from unlike sites and from random leaps. At each charge of the main search another learned potential relaxed 45 starts. DFT relaxed 18 structures: the lowest of those and some sites picked for their strain or bonding, and at other charges its own lowest and some with a bond opened. The perfect crystal was searched likewise, with 10 in DFT. Each hybrid that ran at that charge takes the lower of the two, which in HSE06 and the dielectric-dependent r²SCAN hybrid is that structure.", "known_errors": "This kind of calculation missed its small check against measurements. In Si, r²SCAN binds neutral O 44% and neutral B 90% more strongly than measured, and neutral Au 53% more weakly, though measurements average over sites. A weaker check of sites, mostly against images of nitride alloys, passed with 9 of 10: in eight cases in GaN, AlN and diamond (four from one experiment) r²SCAN puts the solute on the observed side of the core, as its size alone would, and in GaN it picks the dislocation that gathers more Al, but not the one that gathers more Mg. Binding energies in other hosts, and the charge levels, are unchecked. In 15 repeats, a cell with 1.8 times the atoms changed r²SCAN's binding by 0.025 eV (3%) on average, and by up to 0.08 eV (20%) for a charged dopant in GaAs. In 5, a longer line changed it by 0.016 eV (1%) on average. In 29 random cases, two searches from different seeds, one twice as wide and neither with exchanges of atoms, gave main values within 0.05 eV in 25. For a vacancy and an interstitial in SiC they differed by 0.6 and 0.7 eV (19 and 66%). In 6 cases the energy at some charge differed by over 0.1 eV, so the other charges and the levels are less sure. On 67 bindings in 14 semiconductors, r²SCAN in VASP differed by 0.024 eV (2%) on average, and at most by 0.18 eV (43%), for Cu in InP. That leaves out five in which VASP ended in another spin state, and those in which it gave no value. In 58 tests of r²SCAN, PBEsol and RPBE on small cells, these settings gave forces within 0.5% of those at 600 eV with the default cores.", "doubts": ["Some of these results are doubtful; see the notes after them."], "charge": {"at_the_core": 0, "in_the_perfect_crystal": -1}, "binding_energy_eV": {"r²SCAN": 1.86, "HSE06": 2.0, "dielectric-dependent r²SCAN hybrid": 1.85}, "by_charge": {"+2": {"r²SCAN at the core": "leaves holes in a band", "r²SCAN in the perfect crystal": "4 Si at 2.38 Å, 2.0 μB, and metastable, as freeing carriers to a band gains 0.13 eV"}, "+1": {"r²SCAN at the core": "leaves holes in a band"}, "−1": {"r²SCAN at the core": "5 Si at 2.31–2.86 Å, 3.0 μB", "r²SCAN in the perfect crystal": "4 Si at 2.37 Å, 5.0 μB", "binding_eV": {"r²SCAN": 1.85, "HSE06": 1.96}}, "−2": {"r²SCAN at the core": "5 Si at 2.20–2.40 Å, 2.0 μB, but not stable while the clean core is neutral, so the core itself may hold these carriers", "r²SCAN in the perfect crystal": "leaves electrons in a band"}}, "charge_levels": {"about": "Transitions between the charges that count, in eV above the perfect crystal's valence edge, so with no shallow, hydrogen-like ones. HSE06 has only the charges that r²SCAN makes stable, or nearly so, in or near its gap, at the core or in the crystal. The core's are given only within the window in which the clean core stays neutral, as judged by the clean array's bands and by opening a bond to trap two carriers.", "HSE06": {"crystal's_gap": 1.15, "in_the_perfect_crystal": {"+1/0": 0.11, "0/−1": 0.4}, "window": [0.17, 0.92], "at_the_core": {"0/−1": 0.62}, "binding_eV_with_the_Fermi_level_at_the_window's_ends": [2.18, 1.96]}}, "by_place": {"about": "r²SCAN's binding at each unlike place that it relaxed, with the charge 0 there and in the perfect crystal.", "columns": ["x from the core's middle (Å)", "y", "the clean site's volume (% over the crystal's)", "nearest atoms", "binding (eV)"], "rows": [[-0.4, 0.9, -5.0, "5 Si at 2.21–2.57 Å, with 2 μB, for 4 in the crystal", 1.91], [1.5, -0.9, 5.8, "4 Si at 2.37–2.50 Å", 1.86], [0.2, -0.2, -3.4, "6 Si at 2.25–2.43 Å, with 2 μB, for 4 in the crystal", 1.74], [2.4, 0.2, 4.9, "5 Si at 2.32–2.52 Å", 1.71], [-2.2, 1.0, -10.0, "6 Si at 2.27–2.56 Å, with 2 μB, for 4 in the crystal"], [2.6, 2.5, 9.8, "4 Si at 2.43–2.52 Å"], [-7.3, 10.7, 0.2, "4 Si at 2.36–2.38 Å", 0.15, "between the dislocations"]]}, "structures_in_r²SCAN": {"about": "Of the main states. Atoms are given in Å from the guest, with z along the line, and at the core y normal to {111}. The crystal's nearest neighbours are 2.36 Å apart. A Löwdin charge depends on its basis, and suits only a comparison of the two places.", "clean_core": {"period_ang": 3.85, "in_7.70_ang_of_line": {"rings_of_3_4_5_or_7_atoms": {"5": 4, "7": 6}, "atoms_without_their_four_usual_neighbours": {}}, "shortest_and_longest_bonds_ang": {"Si–Si": [2.26, 2.56]}, "least_and_greatest_bond_angle_deg": [85, 134]}, "at_the_core": {"ang_from_the_core's_middle": 1.0, "side": "level with its middle", "clean_site's_Voronoi_volume_percent_over_the_crystal's": -5.0, "clean_site's_neighbours": {"Si": 4}, "electron's_potential_energy_at_the_clean_site_over_the_far_atoms'_eV": 0.25, "nearest_atoms": "5 Si at 2.21–2.57 Å", "ang_off_its_site": 0.5, "host_atoms_that_moved_over_0.3_bonds": 0, "Lowdin_charge_e": 0.62, "moment_added_to_the_cell_muB": 2.0, "guest's_Hirshfeld_moment_muB": 2.05, "atoms": ["Fe 0.00 0.00 0.00", "Si -0.06 -0.86 -2.04", "Si -0.48 2.26 -0.38", "Si -2.32 0.13 -0.30", "Si 0.27 -1.15 2.03", "Si 1.87 -1.65 -0.64", "Si 1.91 2.56 -0.52", "Si -2.51 -2.19 -0.34", "Si -1.42 -2.76 1.64", "Si 3.24 -0.84 1.20", "Si 3.03 1.66 1.39", "Si -0.39 0.16 3.84", "Si -1.42 -2.78 -2.31", "Si -1.35 3.33 1.58", "Si -3.56 0.71 1.61", "Si -0.58 0.28 -4.02", "Si 2.97 -0.85 -2.68", "Si 2.21 -1.95 3.04", "Si 2.99 1.66 -2.50"]}, "in_the_perfect_crystal": {"nearest_atoms": "4 Si at 2.37 Å", "ang_off_its_site": 0.0, "host_atoms_that_moved_over_0.3_bonds": 0, "Lowdin_charge_e": 0.96, "moment_added_to_the_cell_muB": 5.0, "guest's_Hirshfeld_moment_muB": 3.45, "charge_correction_eV": 0.06, "atoms": ["Fe 0.00 0.00 0.00", "Si 1.12 -0.79 -1.93", "Si 1.12 -0.79 1.93", "Si -2.23 -0.79 0.00", "Si 0.00 2.37 0.00", "Si 0.01 -0.01 -3.84", "Si 0.01 -0.01 3.85", "Si -3.34 -0.01 -1.91", "Si -1.10 3.15 -1.91", "Si -3.34 -0.01 1.92", "Si -1.10 3.15 1.92", "Si -2.23 -3.14 0.00", "Si 3.33 -0.01 -1.93", "Si 1.12 -3.14 -1.93", "Si 3.33 -0.01 1.94", "Si 2.21 3.15 0.00", "Si 1.12 -3.14 1.94"]}}, "notes_on_the_results": {"doubts": ["The main value in HSE06 and the dielectric-dependent r²SCAN hybrid is for another structure at the core, which was relaxed with 4 μB, while r²SCAN's has 2.", "Our DFT code warned of changed_orbitals in r²SCAN."]}, "run_times": ["r²SCAN relaxation of the host alone in the dipole's cell, with a search for lower electronic states, in our DFT code (616 atoms): 462 s on 32 vCPUs (AMD EPYC).", "a search of a defect's sites and shapes, with the learned potential PET-OMat, 2 runs (576 to 616 atoms): 179 to 228 s each on 16 vCPUs (AMD EPYC, Intel Xeon).", "r²SCAN relaxation of the defect in the dipole's cell, with a search for lower electronic states, in our DFT code, 18 runs (616 atoms): 60 to 122 s each on one H100.", "relaxations with a learned potential, and not DFT, 10 runs (576 to 616 atoms): 5 to 13 s each on one shared H100.", "r²SCAN relaxation of the host after the guest has left, in the dipole's cell, with a search for lower electronic states, in our DFT code, 4 runs (616 atoms): 28 to 37 s each on one H100.", "HSE06 single point of the defect in the dipole's cell, with a search for lower electronic states, in our DFT code, 4 runs (616 atoms): 172 to 298 s each on one H100.", "HSE06 single point of the host alone in the dipole's cell, with a search for lower electronic states, in our DFT code (616 atoms): 51 s on one H200.", "r²SCAN relaxation of carriers that the clean core traps, in the dipole's cell, with a search for lower electronic states, in our DFT code, 2 runs (616 atoms): 401 to 707 s each on 32 vCPUs (AMD EPYC).", "dielectric-dependent r²SCAN hybrid single point of the defect in the dipole's cell, with a search for lower electronic states, in our DFT code, 3 runs (616 atoms): 182 to 281 s each on one H100.", "dielectric-dependent r²SCAN hybrid single point of the host alone in the dipole's cell, with a search for lower electronic states, in our DFT code (616 atoms): 67 s on one H200.", "r²SCAN relaxation of the host alone in the perfect supercell, with a search for lower electronic states, in our DFT code (576 atoms): 321 s on 32 vCPUs (AMD EPYC).", "r²SCAN relaxation of the defect in the perfect supercell, with a search for lower electronic states, in our DFT code, 10 runs (576 atoms): 1,152 to 2,491 s each on 32 vCPUs (AMD EPYC, Intel Xeon).", "HSE06 single point of the defect in the perfect supercell, with a search for lower electronic states, in our DFT code, 4 runs (576 atoms): 175 to 263 s each on one H200.", "HSE06 single point of the host alone in the perfect supercell, with a search for lower electronic states, in our DFT code (576 atoms): 47 s on one H100.", "dielectric-dependent r²SCAN hybrid single point of the defect in the perfect supercell, with a search for lower electronic states, in our DFT code (576 atoms): 203 s on one H200.", "dielectric-dependent r²SCAN hybrid single point of the host alone in the perfect supercell, with a search for lower electronic states, in our DFT code (576 atoms): 56 s on one H200."]}